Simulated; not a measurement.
{"series": "The resistivity of foreign atoms between the sites of WSi2", "what_changes": "the foreign element", "about": "These values are gathered from the members' own records, and the series may have further members that aren't given here. A pair of members is compared in the methods that have both. The methods disagree on it if two put it in opposite orders, each by more than any stated margin, and it's otherwise too close to tell if one is within that margin. Signs are counted likewise. A percentage is null where the mean size is within the margin. Agreement between methods doesn't show that they're right.", "quantities": [{"quantity": "the added resistivity in the dilute limit, in µΩ·cm per at.%, as a mean over directions", "methods_and_checks": ["The cold residual resistivity of a lone relaxed defect, by plane-wave PAW DFT, with no spin–orbit coupling. This method passed its lab check on elemental metals. The main method differed from the measured residual resistivities of 67 solutes and vacancies, in 12 elemental metals, by 30% on average, where our limit for passing is 35%. The 6 vacancies were off by a factor of 1.6 on average (5 too high), and the 12 solutes in cobalt by a factor of 1.6 on average (11 too low). The worst was a magnetic solute, too low by a factor of 4.9 in r²SCAN, but within a quarter in three other functionals. The main method differed from 6 less certain values, among them Ru's only two, by a factor of 2.3 on average. We found no measurement for Rh, Ir or a compound."], "members": [{"member": "H", "note": "Defects add very much in this crystal, as they do in semimetals. The value is only the slope at vanishing concentration, with the pure, cold crystal's Fermi level. A whole at.% would shift and blur the bands, and may add far less, as it may at room temperature. The small cell's value is 82% higher, so the large one's may not have converged. In r²SCAN, PBEsol, RPBE and LAK the program warns that the defect's disturbance fills the supercell.", "r²SCAN": 6.87, "PBEsol": 5.53, "RPBE": 5.92, "LAK": 7.78}, {"member": "B", "note": "Defects add very much in this crystal, as they do in semimetals. The value is only the slope at vanishing concentration, with the pure, cold crystal's Fermi level. A whole at.% would shift and blur the bands, and may add far less, as it may at room temperature. The small cell's value is 72% higher, so the large one's may not have converged. Its r²SCAN energy of formation is about 0.3 eV lower than in the small cell, and so may not have converged. In r²SCAN, PBEsol, RPBE and LAK the program warns that the defect's disturbance fills the supercell.", "r²SCAN": 66.8, "PBEsol": 52.6, "RPBE": 56.5, "LAK": 76.4}, {"member": "C", "note": "Defects add very much in this crystal, as they do in semimetals. The value is only the slope at vanishing concentration, with the pure, cold crystal's Fermi level. A whole at.% would shift and blur the bands, and may add far less, as it may at room temperature. The small cell's value is 50% higher, so the large one's may not have converged. Another form lies within 0.04 eV, and may be the real one. In r²SCAN, PBEsol, RPBE and LAK the program warns that the defect's disturbance fills the supercell.", "r²SCAN": 59.1, "PBEsol": 53.2, "RPBE": 54.9, "LAK": 63.9}, {"member": "N", "note": "Defects add very much in this crystal, as they do in semimetals. The value is only the slope at vanishing concentration, with the pure, cold crystal's Fermi level. A whole at.% would shift and blur the bands, and may add far less, as it may at room temperature.", "r²SCAN": 92.1, "PBEsol": 81.8, "RPBE": 83.4, "LAK": 97.8}, {"member": "O", "note": "Defects add very much in this crystal, as they do in semimetals. The value is only the slope at vanishing concentration, with the pure, cold crystal's Fermi level. A whole at.% would shift and blur the bands, and may add far less, as it may at room temperature.", "r²SCAN": 35.9, "PBEsol": 34.1, "RPBE": 34.0, "LAK": 36.2}, {"member": "F", "note": "Defects add very much in this crystal, as they do in semimetals. The value is only the slope at vanishing concentration, with the pure, cold crystal's Fermi level. A whole at.% would shift and blur the bands, and may add far less, as it may at room temperature. The small cell's value is 21% higher, so the large one's may not have converged. In r²SCAN, PBEsol, RPBE and LAK the program warns that the defect's disturbance fills the supercell.", "r²SCAN": 17.3, "PBEsol": 16.3, "RPBE": 16.9, "LAK": 17.6}, {"member": "P begun between the sites, with a host atom displaced", "note": "Defects add very much in this crystal, as they do in semimetals. The value is only the slope at vanishing concentration, with the pure, cold crystal's Fermi level. A whole at.% would shift and blur the bands, and may add far less, as it may at room temperature. The small cell's value is 54% higher, so the large one's may not have converged. A host atom has moved 1.41 Å from its site, so the name says only how the defect began, and the method is less reliable for it. Its r²SCAN energy of formation is about 0.4 eV lower than in the small cell, and so may not have converged. In r²SCAN, PBEsol, RPBE and LAK the program warns that the defect's disturbance fills the supercell.", "r²SCAN": 84.2, "PBEsol": 69.0, "RPBE": 74.3, "LAK": 94.3}, {"member": "Cl", "note": "Defects add very much in this crystal, as they do in semimetals. The value is only the slope at vanishing concentration, with the pure, cold crystal's Fermi level. A whole at.% would shift and blur the bands, and may add far less, as it may at room temperature. Its r²SCAN energy of formation is about 0.3 eV lower than in the small cell, and so may not have converged. In r²SCAN and LAK the program warns that the defect's disturbance fills the supercell.", "r²SCAN": 50.9, "PBEsol": 48.1, "RPBE": 48.3, "LAK": 51.0}], "agreement": {"margin": 0.1, "all methods": {"on_each_member's_sign": {"agree": 8, "disagree": 0}, "on_each_pair's_order": {"agree": 27, "disagree": 1}}, "PBEsol against r²SCAN": {"on_each_member's_sign": {"agree": 8, "disagree": 0}, "on_each_pair's_order": {"agree": 27, "disagree": 1}, "mean_difference": -6.57, "mean_absolute_difference_as_percent_of_the_mean_size": 12.7, "mean_absolute_difference_in_changes_between_members_as_percent_of_their_mean_size": 18.6}, "RPBE against r²SCAN": {"on_each_member's_sign": {"agree": 8, "disagree": 0}, "on_each_pair's_order": {"agree": 28, "disagree": 0}, "mean_difference": -4.87, "mean_absolute_difference_as_percent_of_the_mean_size": 9.4, "mean_absolute_difference_in_changes_between_members_as_percent_of_their_mean_size": 13.2}, "LAK against r²SCAN": {"on_each_member's_sign": {"agree": 8, "disagree": 0}, "on_each_pair's_order": {"agree": 28, "disagree": 0}, "mean_difference": 3.98, "mean_absolute_difference_as_percent_of_the_mean_size": 7.7, "mean_absolute_difference_in_changes_between_members_as_percent_of_their_mean_size": 13.2}}}]}